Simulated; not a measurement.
{"material": "amorphous SiO₂/largely crystalline HfO₂ with an oxide layer of 75% La and 25% Rb", "family": "dipole layers between amorphous silica and largely crystalline hafnia", "design": {"dopant": "Rb", "codopant": "La", "share": 75}, "added_cations_1e14_per_cm2": {"La": 5.44, "Rb": 1.81}, "method": "Learned potentials made this structure. NEP89 quenched the two films, and PET-MAD relaxed them, and then, with every mass set to 25 u, melted the middle of the stack at 5000 K, held it at 3200 K for 4.5 ps, cooled it to 1400 K in 9 ps and then to 100 K, and relaxed it. r²SCAN at 500 eV (PAW, Γ point, dipole correction) then relaxed it for up to 12 steps, towards 0.12 eV/Å. Atoms tagged 0 stayed where the potentials put them, and those tagged 2 moved as one body. The undoped stacks' and crystalline oxides' values were calculated beforehand in the DFT code, with the same PAW files. A threshold shift is the vacuum step of a blank, which is the same stack with a layer of HfO₂, less this stack's.", "check_against_measurements": "This method missed its check: for six elements, differences between mean shifts were 0.32 V off, where 0.25 was allowed and predicting no change gives 0.44. That supports a large change's direction, and not its size. The other quantities are unchecked. No measured shift was compared for Rb.", "limits": "There is no silicon channel, gate metal or fixed charge, and the layer was put at the interface by hand. The potentials have no explicit long-range electrostatics. PET-MAD's energies favour large dipoles more than r²SCAN's do, so it probably exaggerates differences between layers. The slab's free faces can set its gap. The melt's height is fixed by an assumed volume for each oxide, which the added thickness mostly repeats.", "note": "This is one small glass. Its step scatters from glass to glass by 0.6 to 1.2 V, depending on the layer, so only the mean of many is a prediction. A state's shares are as the DFT code divides it among the atoms, and another division would give other shares.", "zero_of_the_shifts": "The blank only adds HfO₂ to HfO₂, which should shift nothing, yet its vacuum step lies 0.26 ± 0.05 V from that of the stack with no layer, for an unknown cause. So the zero of these shifts is unsure by about that much, and those from the blank were mostly more negative than the measured ones.", "threshold_shift_of_all_cells_V": {"mean": -1.153, "standard_error": 0.085, "cells": 126, "mean_from_the_stack_with_no_layer": -0.885}, "r2SCAN": {"vacuum_step_hafnia_less_silica_eV": -0.755, "slab_gap_eV": 3.824, "highest_filled_state_shares": {"Si": 0.0, "O": 0.94, "Hf": 0.04, "La": 0.02, "Rb": 0.0}, "lowest_empty_state_shares": {"Si": 0.0, "O": 0.42, "Hf": 0.55, "La": 0.03, "Rb": 0.0}, "threshold_shift_V": -1.327, "largest_force_left_eV_per_angstrom": 0.091, "dopants": {"La": {"effective_coordination_number": 5.24, "oxygen_bond_angstrom": 2.423, "share_of_its_oxygens_on_Si": 0.33, "share_of_its_oxygens_on_Hf": 0.62}, "Rb": {"effective_coordination_number": 6.92, "oxygen_bond_angstrom": 2.978, "share_of_its_oxygens_on_Si": 0.38, "share_of_its_oxygens_on_Hf": 0.56}}, "Si_O_Si_bridges": 44, "oxygens_on_one_Si": 7, "O_O_bonds": 0}, "structure_from_the_learned_potentials": {"cell_angstrom": [10.5, 10.5, 29.0], "elements": "Si Si Si O O Si O Si O O O O O Si O Si O Si O O O Si O O Si O O O O O Si Si Si O Si Si O Si O O O O Si O Si O O O O O Si Si O O O Si Si O O O Si O O Si O O O O O O O O Hf O O O Hf O O O O O O O O O O O Hf Hf O O O O Hf O Hf Hf Hf Hf Hf O O O O Hf O Hf O Hf Hf O O O O Hf O O Hf O Hf Hf Hf O O Hf Hf O Hf Hf O O O O Hf O O O O O O O O O O O La La O O La La O O O O O Rb O La La Rb", "tags": "100000100111101010100010000011111100110000011010001111111110111101101000122212212212222111111221112121211212122211211122211221112212212111221221111111111111111111", "positions_angstrom": [[4.74, 4.872, 11.096], [4.351, 6.326, 8.595], [2.448, 8.462, 7.746], [2.838, 4.144, 5.906], [7.627, 9.33, 5.048], [5.653, 1.527, 7.495], [5.289, 0.55, 8.711], [7.677, 0.293, 5.742], [6.146, 0.677, 6.176], [10.486, 6.78, 10.506], [5.75, 9.82, 12.557], [4.047, 6.044, 10.178], [3.932, 8.018, 12.981], [7.079, 5.138, 5.848], [7.566, 9.947, 10.643], [1.261, 4.443, 6.156], [1.509, 1.73, 8.302], [0.442, 7.311, 6.096], [4.531, 8.969, 10.406], [1.574, 8.473, 6.362], [0.241, 3.421, 5.354], [9.214, 2.897, 5.671], [8.471, 6.027, 12.13], [8.537, 1.519, 5.012], [8.112, 7.9, 5.678], [5.745, 7.101, 8.436], [7.882, 7.853, 7.299], [10.353, 6.924, 7.547], [0.36, 4.81, 12.199], [9.915, 0.007, 11.597], [0.035, 7.634, 9.097], [9.116, 10.204, 10.208], [7.26, 6.308, 11.092], [0.103, 3.491, 9.964], [7.291, 6.694, 8.288], [4.309, 4.074, 6.584], [5.984, 1.551, 11.173], [6.777, 0.297, 11.762], [3.362, 9.729, 8.094], [4.557, 2.524, 6.897], [8.149, 4.062, 5.287], [8.451, 0.153, 7.16], [8.473, 1.536, 8.029], [9.594, 8.943, 9.358], [4.115, 10.249, 9.45], [7.405, 5.312, 7.44], [1.514, 8.276, 9.058], [3.285, 7.091, 7.66], [7.002, 2.208, 8.098], [9.685, 7.836, 5.244], [5.008, 8.474, 11.918], [10.134, 6.258, 12.031], [7.991, 6.699, 9.712], [6.378, 4.971, 10.869], [9.409, 2.596, 12.138], [9.411, 1.096, 12.761], [4.391, 1.923, 11.418], [9.133, 1.127, 9.427], [10.231, 0.888, 14.089], [4.376, 4.826, 8.019], [0.27, 3.294, 11.572], [6.27, 7.406, 11.748], [1.552, 2.55, 12.112], [0.796, 3.035, 8.596], [0.984, 4.418, 7.775], [3.52, 0.809, 10.551], [4.144, 1.916, 13.002], [9.368, 2.627, 7.269], [7.793, 0.778, 12.952], [7.318, 6.586, 5.114], [1.026, 5.926, 5.518], [5.529, 4.662, 5.659], [1.976, 9.875, 19.9], [3.779, 6.422, 22.166], [6.266, 1.175, 23.925], [3.779, 9.921, 22.168], [5.077, 3.746, 16.551], [6.308, 6.422, 21.968], [1.061, 6.418, 21.989], [0.35, 5.976, 17.508], [6.265, 4.673, 23.922], [3.467, 1.168, 23.986], [10.16, 1.193, 20.322], [8.706, 8.169, 23.988], [1.021, 4.668, 23.945], [6.266, 8.178, 23.918], [9.035, 2.915, 22.174], [7.328, 10.093, 19.234], [9.277, 10.154, 19.174], [7.442, 7.98, 16.596], [9.995, 8.401, 20.3], [3.709, 9.941, 18.82], [3.164, 6.039, 18.097], [6.308, 9.929, 21.964], [2.318, 6.419, 23.569], [5.003, 1.206, 20.333], [2.99, 6.213, 20.06], [9.919, 6.716, 19.186], [10.153, 1.166, 22.468], [0.685, 2.976, 19.858], [7.559, 9.92, 23.553], [7.71, 9.714, 15.738], [1.062, 9.92, 21.988], [0.882, 3.178, 17.888], [6.066, 7.898, 18.094], [2.317, 2.917, 23.568], [5.232, 1.676, 16.81], [10.15, 4.666, 22.471], [8.562, 6.54, 15.619], [7.559, 6.419, 23.555], [2.318, 9.919, 23.569], [9.035, 9.918, 22.172], [2.032, 7.895, 19.936], [4.798, 4.888, 20.309], [6.31, 2.918, 21.966], [3.918, 2.913, 19.952], [6.09, 4.896, 17.84], [6.507, 3.464, 15.161], [7.558, 2.916, 23.554], [3.466, 8.169, 23.985], [4.897, 4.671, 22.449], [2.059, 4.594, 17.129], [6.148, 6.257, 19.289], [1.063, 2.913, 21.986], [3.781, 2.92, 22.17], [0.1, 6.71, 15.443], [5.515, 9.75, 19.727], [2.306, 4.31, 20.158], [4.896, 8.173, 22.447], [4.898, 1.171, 22.448], [3.68, 3.354, 18.09], [1.022, 8.17, 23.946], [8.705, 4.666, 23.986], [9.191, 0.865, 17.639], [10.151, 8.169, 22.471], [4.391, 5.277, 15.407], [0.935, 10.125, 18.316], [4.909, 7.868, 20.352], [1.022, 1.171, 23.946], [8.708, 1.166, 23.987], [2.353, 1.614, 19.861], [9.036, 6.418, 22.176], [3.465, 4.67, 23.984], [9.215, 8.35, 17.773], [4.516, 5.108, 12.66], [0.027, 7.07, 13.347], [10.068, 10.17, 16.056], [5.953, 0.659, 14.97], [10.206, 4.751, 20.209], [2.935, 3.078, 15.81], [3.023, 1.007, 17.082], [6.456, 5.532, 14.178], [6.007, 7.517, 15.223], [1.15, 8.323, 15.622], [8.069, 6.192, 19.231], [1.485, 5.283, 15.267], [3.969, 10.046, 15.543], [1.997, 10.127, 12.705], [4.192, 3.392, 10.717], [3.71, 7.735, 15.401], [2.756, 3.866, 13.672], [8.595, 3.604, 17.314]]}, "structure_after_r2SCAN": {"cell_angstrom": [10.5, 10.5, 29.0], "elements": "Si Si Si O O Si O Si O O O O O Si O Si O Si O O O Si O O Si O O O O O Si Si Si O Si Si O Si O O O O Si O Si O O O O O Si Si O O O Si Si O O O Si O O Si O O O O O O O O Hf O O O Hf O O O O O O O O O O O Hf Hf O O O O Hf O Hf Hf Hf Hf Hf O O O O Hf O Hf O Hf Hf O O O O Hf O O Hf O Hf Hf Hf O O Hf Hf O Hf Hf O O O O Hf O O O O O O O O O O O La La O O La La O O O O O Rb O La La Rb", "tags": "100000100111101010100010000011111100110000011010001111111110111101101000122212212212222111111221112121211212122211211122211221112212212111221221111111111111111111", "positions_angstrom": [[4.731, 4.826, 11.005], [4.351, 6.326, 8.595], [2.448, 8.462, 7.746], [2.838, 4.144, 5.906], [7.627, 9.33, 5.048], [5.653, 1.527, 7.495], [5.293, 0.541, 8.703], [7.677, 0.293, 5.742], [6.146, 0.677, 6.176], [10.455, 6.748, 10.471], [5.721, 9.772, 12.53], [3.996, 6.028, 10.156], [3.842, 7.992, 12.92], [7.079, 5.138, 5.848], [7.552, 9.924, 10.621], [1.261, 4.443, 6.156], [1.502, 1.731, 8.284], [0.442, 7.311, 6.096], [4.535, 8.938, 10.369], [1.574, 8.473, 6.362], [0.241, 3.421, 5.354], [9.214, 2.897, 5.671], [8.406, 5.946, 12.075], [8.537, 1.519, 5.012], [8.112, 7.9, 5.678], [5.745, 7.101, 8.436], [7.882, 7.853, 7.299], [10.353, 6.924, 7.547], [0.302, 4.807, 12.179], [9.899, -0.003, 11.589], [0.035, 7.63, 9.091], [9.105, 10.191, 10.2], [7.21, 6.274, 11.043], [0.054, 3.508, 9.922], [7.291, 6.694, 8.288], [4.309, 4.074, 6.584], [5.954, 1.515, 11.18], [6.755, 0.254, 11.748], [3.362, 9.729, 8.094], [4.557, 2.524, 6.897], [8.149, 4.062, 5.287], [8.451, 0.153, 7.16], [8.473, 1.536, 8.029], [9.604, 8.945, 9.343], [4.118, 10.236, 9.446], [7.405, 5.312, 7.44], [1.516, 8.264, 9.056], [3.285, 7.091, 7.66], [7.002, 2.208, 8.098], [9.685, 7.836, 5.244], [4.954, 8.435, 11.897], [10.053, 6.243, 11.984], [7.982, 6.741, 9.71], [6.346, 4.956, 10.692], [9.358, 2.59, 12.061], [9.372, 1.107, 12.716], [4.363, 1.914, 11.392], [9.127, 1.118, 9.423], [10.205, 0.974, 14.045], [4.376, 4.826, 8.019], [0.221, 3.297, 11.524], [6.213, 7.344, 11.74], [1.524, 2.575, 12.035], [0.782, 3.032, 8.586], [0.984, 4.418, 7.775], [3.504, 0.779, 10.544], [4.098, 1.949, 12.972], [9.368, 2.627, 7.269], [7.769, 0.755, 12.927], [7.318, 6.586, 5.114], [1.026, 5.926, 5.518], [5.529, 4.662, 5.659], [1.669, 9.952, 19.739], [3.426, 6.51, 21.993], [5.914, 1.264, 23.752], [3.427, 10.01, 21.995], [4.814, 3.838, 16.416], [5.956, 6.511, 21.796], [0.709, 6.506, 21.817], [0.074, 6.046, 17.394], [5.913, 4.762, 23.75], [3.114, 1.257, 23.813], [9.826, 1.306, 20.172], [8.354, 8.258, 23.816], [0.668, 4.757, 23.773], [5.914, 8.267, 23.746], [8.683, 3.004, 22.001], [7.008, 10.245, 19.121], [8.953, 10.265, 19.057], [7.189, 8.103, 16.529], [9.64, 8.483, 20.168], [3.38, 10.015, 18.65], [2.908, 6.183, 17.91], [5.956, 10.018, 21.792], [1.965, 6.508, 23.396], [4.656, 1.288, 20.159], [2.678, 6.33, 19.879], [9.617, 6.8, 19.066], [9.801, 1.255, 22.296], [0.366, 3.06, 19.675], [7.206, 10.009, 23.38], [7.436, 9.804, 15.633], [0.71, 10.009, 21.815], [0.593, 3.231, 17.707], [5.771, 8.081, 18.022], [1.965, 3.006, 23.396], [4.936, 1.763, 16.71], [9.798, 4.755, 22.298], [8.323, 6.694, 15.505], [7.206, 6.508, 23.383], [1.965, 10.008, 23.397], [8.683, 10.006, 21.999], [1.641, 7.959, 19.723], [4.478, 4.974, 20.15], [5.958, 3.007, 21.793], [3.602, 3.004, 19.798], [5.778, 5.058, 17.684], [6.293, 3.544, 15.107], [7.206, 3.005, 23.382], [3.114, 8.258, 23.812], [4.545, 4.76, 22.277], [1.785, 4.677, 17.02], [5.819, 6.377, 19.157], [0.71, 3.002, 21.814], [3.429, 3.009, 21.997], [-0.126, 6.805, 15.367], [5.198, 9.827, 19.555], [1.967, 4.432, 19.934], [4.544, 8.262, 22.274], [4.546, 1.26, 22.276], [3.397, 3.476, 17.946], [0.669, 8.259, 23.773], [8.352, 4.755, 23.814], [8.879, 0.977, 17.534], [9.799, 8.258, 22.298], [4.166, 5.348, 15.243], [0.625, 10.233, 18.178], [4.511, 7.94, 20.184], [0.67, 1.259, 23.773], [8.356, 1.254, 23.815], [2.031, 1.717, 19.69], [8.684, 6.507, 22.004], [3.112, 4.759, 23.811], [8.946, 8.469, 17.669], [4.533, 5.047, 12.565], [-0.113, 7.114, 13.268], [9.782, 10.253, 15.97], [5.662, 0.771, 14.848], [9.856, 4.827, 20.036], [2.688, 3.185, 15.669], [2.71, 1.112, 16.939], [6.306, 5.664, 14.154], [5.736, 7.587, 15.227], [0.892, 8.417, 15.572], [7.743, 6.341, 19.068], [1.316, 5.438, 15.171], [3.675, 10.131, 15.405], [1.99, 10.198, 12.762], [4.18, 3.351, 10.62], [3.462, 7.788, 15.45], [2.634, 4.032, 13.567], [8.264, 3.678, 17.306]]}, "run_times": ["melt and quench of 2 cells with the learned potential PET-MAD, 64 runs (162 atoms): 1,971 to 5,144 s each on 4 vCPUs (AMD EPYC, Intel Xeon).", "r²SCAN relaxation, 126 runs (162 atoms): 99 to 1,410 s each on 16 vCPUs (AMD EPYC, Intel Xeon).", "HSE06 single point, 4 runs (162 atoms): 381 to 1,614 s each on 16 vCPUs (AMD EPYC, Intel Xeon)."]}